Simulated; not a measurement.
{"material": "monolayer PtTe₂ on WSi₂(110)", "family": "contacts to monolayer semiconductors", "design": {"channel": "1T-PtTe2", "contact": "WSi2", "face": null}, "system": "monolayer PtTe₂ on WSi₂(110)", "channel": "PtTe₂", "contact": "WSi₂", "contact_structure": "C11b", "contact_face": "(110)", "method": "One unstrained sheet on a slab of the contact, relaxed in r²SCAN+rVV10 by our DFT code, with 0.1 eV of Gaussian smearing, from a structure that the learned potential PET-MAD had chosen and relaxed. The Fermi level and the electrostatic potential are from r²SCAN+rVV10 single points in our DFT code. The work of separation is from r²SCAN+rVV10 single points on the whole and its two parts, in our DFT code. The free sheet's HSE06 band edges, from our DFT code, with corrections for spin–orbit coupling and the k-mesh from r²SCAN+rVV10 in VASP 6.6.1 (our patched build), are placed by the electrostatic potential at the sheet's innermost atoms. The values are the cells' weighted mean. The sheet can shift the work function even of this contact's underside, so that is taken from a single point on each bare slab, with the contact's atoms left in place, in r²SCAN+rVV10 in our DFT code. The change in the vacuum level is counted from that bare underside too, so it includes any change that the sheet makes by moving the contact's top atoms.", "check_against_measurements": {"summary": "Against published spectra of 18 monolayers on clean conductors (such as those of Bruix et al.), hole barriers were 0.20 eV off (root mean square, and 0.64 at worst), and the change from one channel to another 0.13 eV off, while three monolayer transistors' electron barriers (Xing et al. and Liu et al.) were 0.16 to 0.63 eV under the calculated ones. The change from one contact to another is much less sure: in those spectra it was 0.23 eV off, no better than predicting no change (0.20), and in devices, mostly of thicker flakes that were calculated as one sheet, it was 0.34 eV off against 0.42, a gain that rests on one laboratory's series, with only 5 of 14 large calculated changes measured at half their size or more. One more measured contact gave no result, as its relaxation didn't settle. A later comparison, with one spectrum each of MoSSe, WSSe, PtTe₂, phosphorene, arsenene and PbI₂ (such as that of Sakano et al.), was worse: their hole barriers were 0.38 eV off (0.73 for phosphorene), and a change of channel 0.41 eV, against 0.73 for predicting none. Beyond those, only the dichalcogenides of Mo and W, PtSe₂, InSe and GaSe were compared. The other properties, the metallic compounds and most of the other contacts weren't.", "properties": {"electron barrier": {"bar": "missed, with an error of 0.23 eV in a change of contact in spectra, against 0.20 for predicting no change, though it met the bar in devices and, over all the spectra, for a change of channel", "least_change_taken_as_resolved": "0.45 eV"}, "hole barrier": {"bar": "missed, with an error of 0.23 eV in a change of contact in spectra, against 0.20 for predicting no change, though it met the bar in devices and, over all the spectra, for a change of channel", "least_change_taken_as_resolved": "0.45 eV"}}, "failed": {"a barrier's change between two contacts, against spectra": "an error in a change of 0.23 eV, against a bar of 0.40 and 0.20 for predicting no change, though it beat that against devices"}}, "limits": "This is an ideal, clean and static contact to an undoped sheet, unlike a metal that is evaporated straight onto one. The free sheet's edges are moved rigidly, which leaves out the contact's screening of the gap and the mixing of their states. Barriers read from transistors can be far lower. Only pure Fe, Co and Ni have spin, and no charge density wave is looked for, though a contact's free top layer can relax into one. A thin slab's work function and the change in its vacuum level swing with its thickness, and the sheet can settle differently on each slab. Here the two slabs' changes are 0.04 eV apart (0.8% of the work function).", "caution": "Some of these results are doubtful; see the notes after them.", "definitions": "The electron barrier is the sheet's conduction edge less the Fermi level, and the hole barrier the Fermi level less its valence edge. The spacing is between the two facing planes of atoms. The work of separation parts the two without letting either relax.", "free_sheet": {"structure": "1T", "lattice_A": [3.959, 3.959], "ionisation_energy_eV": 4.578, "electron_affinity_eV": 3.926}, "values": {"electron_barrier_eV": 0.81, "hole_barrier_eV": -0.159, "work_function_of_slab_underside_eV": 4.365, "vacuum_level_change_on_adding_sheet_eV": 0.177, "rigid_work_of_separation_J_per_m2": 1.389, "spacing_between_outer_planes_A": 2.631}, "cells": [{"contact_thickness": "4 planes", "contact_strains": [0.0156, 0.0083], "area_A2": 54.28, "weight": 0.5, "values": {"electron_barrier_eV": 0.821, "hole_barrier_eV": -0.17, "work_function_of_slab_underside_eV": 4.394, "vacuum_level_change_on_adding_sheet_eV": 0.158, "rigid_work_of_separation_J_per_m2": 1.361, "spacing_between_outer_planes_A": 2.629}, "largest_force_eV_per_A": 0.028, "structure_from_learned_potential": {"cell_A": [[7.917, 0.0, 0.0], [-3.959, 6.856, 0.0], [0.0, 0.0, 26.363]], "symbols": ["Te", "Pt", "Te", "Te", "Pt", "Te", "Te", "Pt", "Te", "Te", "Pt", "Te", "W", "W", "W", "Si", "Si", "Si", "Si", "Si", "Si", "W", "W", "W", "Si", "Si", "Si", "Si", "Si", "Si", "W", "W", "W", "Si", "Si", "Si", "Si", "Si", "Si", "W", "W", "W", "Si", "Si", "Si", "Si", "Si", "Si"], "positions_A": [[1.266, 0.056, 19.314], [1.316, 2.296, 17.787], [3.407, 1.355, 16.384], [-0.588, 3.461, 19.309], [-0.699, 5.787, 17.909], [1.096, 4.589, 16.381], [5.263, 0.018, 19.363], [5.338, 2.3, 17.929], [7.368, 0.957, 16.396], [3.263, 3.38, 19.321], [3.257, 5.671, 17.926], [5.27, 4.576, 16.587], [-0.019, 0.041, 13.748], [3.925, 2.246, 13.753], [0.049, 4.566, 13.752], [-2.628, 4.552, 13.87], [1.329, 6.848, 13.773], [1.321, 2.272, 13.765], [6.56, 2.343, 13.8], [2.699, 4.591, 13.772], [2.592, -0.037, 13.774], [1.979, 5.714, 11.51], [1.979, 1.143, 11.51], [-1.979, 3.428, 11.51], [3.304, 3.418, 11.548], [-0.654, 5.704, 11.548], [-0.654, 1.133, 11.548], [4.613, 1.152, 11.548], [0.654, 3.438, 11.548], [-3.304, 5.724, 11.548], [0.0, 4.571, 9.324], [0.0, 0.0, 9.324], [3.959, 2.286, 9.324], [1.325, 2.276, 9.264], [5.284, 4.561, 9.264], [1.325, 6.847, 9.264], [2.633, 0.01, 9.264], [6.592, 2.295, 9.264], [2.633, 4.581, 9.264], [-1.979, 3.428, 7.138], [1.979, 5.714, 7.138], [1.979, 1.143, 7.138], [7.263, 1.133, 7.0], [3.304, 3.418, 7.0], [-0.654, 5.704, 7.0], [4.613, 5.724, 7.0], [4.613, 1.152, 7.0], [0.654, 3.438, 7.0]]}, "structure_after_dft": {"cell_A": [[7.917, 0.0, 0.0], [-3.959, 6.856, 0.0], [0.0, 0.0, 26.363]], "symbols": ["Te", "Pt", "Te", "Te", "Pt", "Te", "Te", "Pt", "Te", "Te", "Pt", "Te", "W", "W", "W", "Si", "Si", "Si", "Si", "Si", "Si", "W", "W", "W", "Si", "Si", "Si", "Si", "Si", "Si", "W", "W", "W", "Si", "Si", "Si", "Si", "Si", "Si", "W", "W", "W", "Si", "Si", "Si", "Si", "Si", "Si"], "positions_A": [[1.181, 0.106, 19.24], [1.264, 2.339, 17.738], [3.338, 1.389, 16.353], [-0.621, 3.475, 19.267], [-0.754, 5.824, 17.881], [1.05, 4.62, 16.368], [5.188, 0.074, 19.296], [5.263, 2.349, 17.908], [7.308, 1.055, 16.344], [3.168, 3.445, 19.262], [3.159, 5.745, 17.862], [5.201, 4.633, 16.62], [-0.024, 0.045, 13.736], [3.906, 2.246, 13.728], [0.054, 4.563, 13.746], [-2.622, 4.526, 13.969], [1.323, 6.851, 13.762], [1.308, 2.277, 13.742], [6.54, 2.346, 13.855], [2.721, 4.598, 13.793], [2.569, -0.047, 13.797], [1.979, 5.714, 11.531], [1.979, 1.143, 11.531], [-1.979, 3.428, 11.531], [3.304, 3.418, 11.559], [-0.654, 5.704, 11.559], [-0.654, 1.133, 11.559], [4.613, 1.152, 11.559], [0.654, 3.438, 11.559], [-3.304, 5.724, 11.559], [0.0, 4.571, 9.303], [0.0, 0.0, 9.303], [3.959, 2.286, 9.303], [1.325, 2.276, 9.276], [5.284, 4.561, 9.276], [1.325, 6.847, 9.276], [2.633, 0.01, 9.276], [6.592, 2.295, 9.276], [2.633, 4.581, 9.276], [-1.979, 3.428, 7.154], [1.979, 5.714, 7.154], [1.979, 1.143, 7.154], [7.263, 1.133, 7.009], [3.304, 3.418, 7.009], [-0.654, 5.704, 7.009], [4.613, 5.724, 7.009], [4.613, 1.152, 7.009], [0.654, 3.438, 7.009]]}}, {"contact_thickness": "5 planes", "contact_strains": [0.0156, 0.0083], "area_A2": 54.28, "weight": 0.5, "values": {"electron_barrier_eV": 0.799, "hole_barrier_eV": -0.148, "work_function_of_slab_underside_eV": 4.336, "vacuum_level_change_on_adding_sheet_eV": 0.195, "rigid_work_of_separation_J_per_m2": 1.418, "spacing_between_outer_planes_A": 2.632}, "largest_force_eV_per_A": 0.024, "structure_from_learned_potential": {"cell_A": [[7.917, 0.0, 0.0], [-3.959, 6.856, 0.0], [0.0, 0.0, 28.629]], "symbols": ["Te", "Pt", "Te", "Te", "Pt", "Te", "Te", "Pt", "Te", "Te", "Pt", "Te", "W", "W", "W", "Si", "Si", "Si", "Si", "Si", "Si", "W", "W", "W", "Si", "Si", "Si", "Si", "Si", "Si", "W", "W", "W", "Si", "Si", "Si", "Si", "Si", "Si", "W", "W", "W", "Si", "Si", "Si", "Si", "Si", "Si", "W", "W", "W", "Si", "Si", "Si", "Si", "Si", "Si"], "positions_A": [[-0.7, 1.104, 21.589], [-0.699, 3.396, 20.195], [1.31, 2.297, 18.859], [-2.655, 4.594, 21.629], [-2.58, 6.878, 20.199], [-0.549, 5.535, 18.659], [3.373, 1.18, 21.574], [3.261, 3.508, 20.174], [5.056, 2.312, 18.642], [1.272, 4.641, 21.581], [1.318, 6.875, 20.049], [3.411, 5.932, 18.649], [-0.032, -0.038, 16.007], [4.006, 2.282, 16.006], [-0.018, 4.611, 16.003], [-2.628, 4.562, 16.042], [1.322, 6.843, 16.033], [1.332, 2.265, 16.145], [6.658, 2.306, 16.044], [2.592, 4.535, 16.044], [2.601, 0.06, 16.071], [1.979, 5.714, 13.768], [1.979, 1.143, 13.768], [-1.979, 3.428, 13.768], [3.304, 3.418, 13.813], [-0.654, 5.704, 13.813], [-0.654, 1.133, 13.813], [4.613, 1.152, 13.813], [0.654, 3.438, 13.813], [-3.304, 5.724, 13.813], [0.0, 4.571, 11.554], [0.0, 0.0, 11.554], [3.959, 2.286, 11.554], [1.325, 2.276, 11.54], [5.284, 4.561, 11.54], [1.325, 6.847, 11.54], [2.633, 0.01, 11.54], [6.592, 2.295, 11.54], [2.633, 4.581, 11.54], [-1.979, 3.428, 9.332], [1.979, 5.714, 9.332], [1.979, 1.143, 9.332], [7.263, 1.133, 9.272], [3.304, 3.418, 9.272], [-0.654, 5.704, 9.272], [4.613, 5.724, 9.272], [4.613, 1.152, 9.272], [0.654, 3.438, 9.272], [3.959, 2.286, 7.148], [0.0, 4.571, 7.148], [0.0, 0.0, 7.148], [1.325, 6.847, 7.0], [1.325, 2.276, 7.0], [-2.633, 4.561, 7.0], [2.633, 4.581, 7.0], [2.633, 0.01, 7.0], [6.592, 2.295, 7.0]]}, "structure_after_dft": {"cell_A": [[7.917, 0.0, 0.0], [-3.959, 6.856, 0.0], [0.0, 0.0, 28.629]], "symbols": ["Te", "Pt", "Te", "Te", "Pt", "Te", "Te", "Pt", "Te", "Te", "Pt", "Te", "W", "W", "W", "Si", "Si", "Si", "Si", "Si", "Si", "W", "W", "W", "Si", "Si", "Si", "Si", "Si", "Si", "W", "W", "W", "Si", "Si", "Si", "Si", "Si", "Si", "W", "W", "W", "Si", "Si", "Si", "Si", "Si", "Si", "W", "W", "W", "Si", "Si", "Si", "Si", "Si", "Si"], "positions_A": [[-0.808, 1.183, 21.532], [-0.815, 3.475, 20.123], [1.231, 2.368, 18.88], [-2.742, 4.666, 21.561], [-2.667, 6.945, 20.178], [-0.611, 5.638, 18.605], [3.32, 1.22, 21.532], [3.194, 3.564, 20.141], [4.991, 2.353, 18.637], [1.164, 4.693, 21.506], [1.249, 6.931, 20.008], [3.331, 5.988, 18.623], [-0.056, -0.039, 15.995], [4.015, 2.282, 16.014], [-0.025, 4.619, 16.0], [-2.632, 4.568, 16.026], [1.305, 6.847, 16.008], [1.331, 2.246, 16.228], [6.675, 2.315, 16.047], [2.571, 4.53, 16.052], [2.581, 0.063, 16.117], [1.979, 5.714, 13.788], [1.979, 1.143, 13.788], [-1.979, 3.428, 13.788], [3.304, 3.418, 13.824], [-0.654, 5.704, 13.824], [-0.654, 1.133, 13.824], [4.613, 1.152, 13.824], [0.654, 3.438, 13.824], [-3.304, 5.724, 13.824], [0.0, 4.571, 11.552], [0.0, 0.0, 11.552], [3.959, 2.286, 11.552], [1.325, 2.276, 11.551], [5.284, 4.561, 11.551], [1.325, 6.847, 11.551], [2.633, 0.01, 11.551], [6.592, 2.295, 11.551], [2.633, 4.581, 11.551], [-1.979, 3.428, 9.313], [1.979, 5.714, 9.313], [1.979, 1.143, 9.313], [7.263, 1.133, 9.281], [3.304, 3.418, 9.281], [-0.654, 5.704, 9.281], [4.613, 5.724, 9.281], [4.613, 1.152, 9.281], [0.654, 3.438, 9.281], [3.959, 2.286, 7.16], [0.0, 4.571, 7.16], [0.0, 0.0, 7.16], [1.325, 6.847, 7.013], [1.325, 2.276, 7.013], [-2.633, 4.561, 7.013], [2.633, 4.581, 7.013], [2.633, 0.01, 7.013], [6.592, 2.295, 7.013]]}}], "notes_on_the_results": {"notes": ["a negative hole barrier means that there is none, and its size is overstated, by up to 0.33 eV, since in the slab's own method, which has no spin–orbit coupling, that band begins to fill so much later", "the sheet is chemically bound, by over 1 J/m², so mixed states may lie in its gap, and the barriers only say where the free sheet's edges would lie"]}, "run_times": ["starting structure from the learned potential PET-MAD, 2 runs (48 to 57 atoms): 39 to 44 s each on 16 vCPUs (AMD EPYC).", "r²SCAN+rVV10 relaxation in our DFT code, 2 runs (48 to 57 atoms): 144 to 179 s each on 16 vCPUs (AMD EPYC, Intel Xeon).", "r²SCAN+rVV10 single point in our DFT code, 2 runs (48 to 57 atoms): 192 to 249 s each on 16 vCPUs (AMD EPYC, Intel Xeon).", "r²SCAN+rVV10 single points on the whole and its two parts in our DFT code, 2 runs (48 to 57 atoms): 101 to 117 s each on 16 vCPUs (AMD EPYC, Intel Xeon).", "single point in r²SCAN+rVV10, in our DFT code, 2 runs (36 to 45 atoms): 54 to 61 s each on 8 vCPUs (AMD EPYC)."]}